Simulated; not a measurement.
{"formula": "Na2TlNbBr8", "space_group": "P-1", "property": "Bader charges", "method": {"name": "r²SCAN+rVV10, with Bader's analysis of the density", "program": "our DFT code", "known_error": "In our tests on over 100 crystals, our DFT code's and VASP's mean charges of an element differed by 0.01 e in the median, and by about 0.3 e at most, in perchlorates, where our DFT code's match a calculation with all the electrons."}, "notes": ["Sites are numbered by element in the order of the structure's list, and are given only where an element's atoms differ by 0.05 e or more.", "A Bader charge is not an oxidation state: in a salt it's usually smaller, and in an alloy it also counts how the atoms share the space.", "Our own script averages the atoms' charges, and gives any maximum of the density on a bond between two like atoms of a non-metal or metalloid to those atoms.", "The values leave out spin–orbit coupling."], "caution": "The crystal's structure or ground state is in some doubt; see the notes after the results.", "structure": {"cell": {"a": 6.296, "b": 6.896, "c": 9.099, "alpha": 90.95, "beta": 113.45, "gamma": 100.13}, "sites": [["Na", "2i", 0.1898, 0.5271, 0.8051], ["Tl", "1a", 0, 0, 0], ["Nb", "1b", 0, 0, 0.5], ["Br", "2i", 0.2203, 0.8482, 0.3643], ["Br", "2i", 0.3164, 0.9715, 0.7789], ["Br", "2i", 0.299, 0.4322, 0.1222], ["Br", "2i", 0.2222, 0.339, 0.4981]], "relaxed_in": "r²SCAN+rVV10", "starting_structure": "a calculated one from the Alexandria database"}, "values": {"mean_charges_e": {"Na": 0.89, "Tl": 0.71, "Nb": 2.14, "Br": -0.58}, "charges_of_unlike_sites_e": {"Br1": -0.5, "Br2": -0.55, "Br3": -0.75, "Br4": -0.51}, "mean_basin_volumes_Å3": {"Na": 10.4, "Tl": 31.3, "Nb": 12.2, "Br": 36.4}}, "ground_state": {"method": "r²SCAN+rVV10", "program": "our DFT code", "energy_above_hull_meV_per_atom": 78, "magnetic_order": "none"}, "notes_on_the_results": {"notes": ["The remaining notes are on the crystal's structure and ground state.", "The crystal's relaxation moved far from the starting structure.", "At its size, the gap in r²SCAN+rVV10 is typically 20 to 40% too narrow, by our tests, and can be under half the real one."]}, "run_times": {"this_property": ["Our DFT code, r²SCAN+rVV10 single point with Bader charges (12 atoms, 120 k-points): 8 s on 16 vCPUs (AMD EPYC)."]}}